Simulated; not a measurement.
{"material": "amorphous Ti₆₆La₃₄ oxide", "nominal_atomic_percent": {"La": 12.01, "O": 64.66, "Ti": 23.32}, "how_its_cells_were_made": "The learned potential PET-MAD-S 1.6 cooled 6 melts of about 100 atoms (starting temperature 3200 to 4100 K) at 70 to 90 K/ps, with its pressure corrected to DFT's, to 45% of their starting temperature, and then to 300 K in a few ps. VASP, in r²SCAN+rVV10 without spin, then relaxed each glass's atoms and volume at 0 K. Springs kept the hot anions from pairing. So fast a quench leaves more disorder than a real glass has, and the composition may really crystallise or unmix.", "cell": "Number 1 of 6. One cell's values scatter about the glass's.", "atoms_in_the_cell": {"La": 12, "O": 64, "Ti": 23}, "structure": {"method": "A learned potential's quench, last relaxed in r²SCAN+rVV10 by our DFT code.", "cubic_cell_side_angstrom": 10.867, "positions_angstrom": {"La": [[4.69, 10.13, 7.29], [9.64, 8.78, 5.47], [6.27, 5.94, 0.41], [1.25, 6.11, 9.03], [7.07, 9.11, 2.04], [4.67, 6.48, 7.48], [5.47, 1.64, 0.49], [8.3, 9.37, 9.31], [9.82, 0.93, 1.1], [4.19, 4.54, 3.28], [1.52, 1.88, 8.96], [10.68, 5.07, 3.57]], "O": [[1.29, 1.86, 0.79], [1.55, 4.03, 2.22], [2.16, 8.38, 9.52], [1.92, 10.43, 7.71], [8.62, 1.87, 3.19], [3.62, 5.68, 9.48], [7.91, 10.47, 0.48], [7.03, 10.52, 7.54], [3.91, 3.93, 6.85], [6.69, 2.18, 9.07], [5.6, 0.54, 5.14], [10.57, 8.2, 10.6], [4.17, 10.67, 10.2], [10.77, 5.5, 0.14], [5.08, 8.22, 0.73], [9.01, 3.19, 7.86], [7.87, 2.45, 0.6], [2.94, 7.02, 3.71], [7.44, 7.33, 8.23], [0.37, 10.8, 9.97], [6.01, 0.48, 2.66], [6.26, 4.03, 1.92], [6.01, 3.0, 4.32], [1.66, 1.79, 6.44], [7.98, 7.66, 0.25], [3.38, 2.66, 4.62], [8.42, 5.53, 1.69], [1.24, 8.94, 5.34], [8.25, 4.36, 3.98], [1.04, 4.08, 7.5], [0.59, 1.72, 3.41], [7.59, 7.8, 4.39], [8.35, 5.17, 6.37], [10.6, 0.18, 5.45], [3.76, 5.78, 1.23], [5.4, 3.94, 10.36], [4.85, 8.97, 3.35], [5.12, 8.21, 5.94], [8.17, 4.81, 9.93], [10.52, 7.29, 2.19], [9.94, 5.77, 8.14], [3.73, 2.97, 1.48], [10.24, 8.96, 7.85], [9.92, 3.52, 1.82], [1.94, 4.94, 4.9], [6.45, 2.97, 6.69], [8.85, 0.93, 8.85], [8.19, 10.25, 3.9], [10.41, 3.39, 5.32], [6.2, 4.92, 8.19], [3.72, 2.64, 9.49], [0.04, 9.99, 2.08], [3.24, 10.68, 5.19], [2.36, 6.87, 6.92], [10.28, 2.75, 10.2], [3.24, 0.54, 2.49], [4.62, 1.55, 7.41], [10.82, 6.72, 5.21], [8.31, 1.43, 5.68], [2.56, 8.5, 1.25], [4.79, 8.4, 8.88], [1.78, 4.03, 10.18], [5.73, 5.62, 5.22], [5.59, 6.69, 2.75]], "Ti": [[1.58, 10.83, 5.93], [7.96, 5.68, 8.2], [10.07, 4.3, 7.0], [4.89, 2.25, 5.7], [4.4, 10.71, 3.67], [3.85, 8.94, 10.34], [7.7, 1.33, 7.55], [9.49, 6.69, 0.74], [1.76, 7.17, 5.28], [10.05, 1.73, 4.6], [3.57, 4.29, 10.68], [0.66, 8.61, 1.29], [5.23, 3.22, 8.43], [8.48, 2.98, 9.8], [7.02, 4.29, 5.35], [7.99, 3.71, 2.25], [0.79, 9.46, 8.91], [5.9, 7.42, 4.5], [0.46, 3.79, 0.67], [2.27, 3.59, 6.05], [3.85, 7.48, 2.15], [2.15, 2.08, 2.31], [7.29, 0.87, 4.13]]}}, "density": {"method": "The volume that VASP's r²SCAN+rVV10 gave after the learned potential's quench.", "known_error": "It was 4% from the measured density (root mean square) in 45 oxide glasses and dense films.", "g_per_cm3": 4.91}, "thermal_conductivity": {"method": "Calculated by the harmonic theory of Allen and Feldman, in r²SCAN+rVV10 without spin, by our plane-wave PAW DFT code. That relaxed the cell's atoms again at its volume, to 0.003 eV/Å, and found its force constants by perturbation theory, at 500 eV and Γ. They were interpolated to 4×4×4 wavevectors, with the long-ranged forces of the Born charges. A mode's diffusivity sums its couplings to the others by the heat flux, and we gave that sum's delta function a Gaussian's standard deviation of 1.1 meV, which is four spacings of the lower half of the modes. The modes have Bose–Einstein statistics, and the structure is frozen at every temperature. Anharmonicity, the long free paths of sound waves, any electrons' heat and a film's interfaces are left out.", "known_error": "It usually reads low, and it failed its check on films. For about 55 bulk oxide glasses at room temperature, it gave a median 0.8 of the measured value, and 0.65 to 1.1 for eight in ten. About a quarter of those were measured as diffusivities, which we multiplied by our own heat capacities. For 19 oxide and nitride films the median was 0.8 too, but that range was 0.5 to 1.6, and it predicted the changes between one laboratory's films no better than assuming none. In–Zn and In–Ga–Zn oxides read 0.45 to 0.75, and no oxide of Hf or Zr could be checked. Other temperatures are nearly unchecked, and the cold values can be much lower still, as Si₃N₄'s was at 100 K.", "at_300_k_w_per_m_k": 0.932, "along_x_y_and_z_at_300_k_w_per_m_k": [0.992, 0.891, 0.915], "by_temperature_w_per_m_k": {"100 K": 0.44, "150 K": 0.629, "200 K": 0.766, "250 K": 0.863, "300 K": 0.932, "400 K": 1.02, "500 K": 1.07, "600 K": 1.1}}, "dielectric_response": {"method": "Perturbation theory in r²SCAN+rVV10 by our DFT code, on a shifted 2×2×2 mesh, with the ions' part from the harmonic modes at Γ. One soft mode can dominate that part in a cell.", "known_error": "These weren't themselves checked against measurements. In 356 oxide cells both constants were a median 2% above those of a method in VASP, whose static constant erred by about 25% against measured oxides. That one was 1.6 to 1.8 times too high for five of nine films with much La or Zr, and only 0.4 to 0.6 of the four highest measured constants, those of Nb₂O₅, SrTa₂O₆, LaLuO₃ and a bismuth borate.", "electronic_dielectric_constant": 4.87, "static_dielectric_constant": 24.7, "mean_born_charges_e": {"La": 4.41, "O": -2.57, "Ti": 4.84}}, "run_times": ["r²SCAN+rVV10 relaxation, perturbation theory with a field and Allen–Feldman sums in our DFT code (99 atoms): 703 s on 16 vCPUs (AMD EPYC)."]}